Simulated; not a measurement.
{"formula": "Na3GaCr2S6", "space_group": "C2/m", "property": "relaxed structure and formation energy", "method": {"name": "r²SCAN", "program": "dft", "known_error": "On compounds other than oxides and halides in our tests, it missed measured formation enthalpies by 0.06 eV per atom and volumes by 1.6% on average. Its competing phases and elements may have used any of our builds. Put on one zero, their energies agreed within 0.13 meV per atom in nine of ten, but about one magnetic run in fifty ended in another state."}, "notes": ["A learned potential took the relaxation's first steps, and DFT finished it. No distortion of lower symmetry was looked for, except any that an order of spins or orbitals brings, so the crystal may be unstable against one.", "The hull is built from a list of measured and predicted phases of these elements, in the same method. Most of those were relaxed by a learned potential and then loosely by DFT, which in a few left the potential's cell as it was.", "In our tests the cohesive energies of 22 transition metals missed by 0.4 eV per atom on average, and a compound carries its elements' errors in proportion.", "A label such as Na1 counts that element's sites, in the structure's order.", "Our list of phases has no other structure of this formula, so none was compared.", "Its gap is called direct or indirect in the zone of the magnetic cell, which is twice as large as the crystal's primitive cell and folds its bands.", "r²SCAN can choose the wrong magnetic order, or give one to a crystal that really has none."], "caution": "Some of these results are doubtful; see the notes after them.", "structure": {"cell": {"a": 6.205, "b": 10.762, "c": 6.814, "beta": 107.73}, "sites": [["Na", "2a", 0, 0, 0], ["Na", "4g", 0, 0.334, 0], ["Ga", "2d", 0, 0.5, 0.5], ["Cr", "4h", 0, 0.167, 0.5], ["S", "4i", 0.2292, 0, 0.7016], ["S", "8j", 0.2362, 0.3314, 0.7023]], "relaxed_in": "r²SCAN", "before_relaxation": {"source": "a calculated one from the Alexandria database", "space_group": "C2/m", "cell": {"a": 6.25, "b": 10.826, "c": 6.845, "beta": 107.75}, "sites": [["Na", "2a", 0, 0, 0], ["Na", "4g", 0, 0.3342, 0], ["Ga", "2d", 0, 0.5, 0.5], ["Cr", "4h", 0, 0.1668, 0.5], ["S", "4i", 0.2267, 0, 0.7], ["S", "8j", 0.2366, 0.33, 0.6995]]}}, "values": {"formation_energy_eV_per_atom": -1.185, "energy_above_hull_meV_per_atom": 39, "cohesive_energy_eV_per_atom": 3.75, "band_gap_eV": 2.18, "gap_is_direct": false, "least_direct_gap_eV": 2.28, "density_g_per_cm3": 3.33, "volume_Å3_per_atom": 18.06, "magnetic_order": "antiferromagnetic", "kind_of_order_is_decided_in_this_method": true, "net_moment_μB_per_formula_unit": 0.0, "dimensions_of_bonding": 3, "is_polar": false, "nearest_neighbours_Å": {"Cr–S": 2.44, "Ga–S": 2.47, "Na–S": 2.81}, "neighbours": {"Na1": "6 S (2 at 2.81 and 4 at 2.84 Å) [NaS₆ octahedron, angles 78 to 102°]", "Na2": "6 S (2 at 2.82 and 4 at 2.84 Å) [NaS₆ octahedron, angles 78 to 102°]", "Ga": "6 S at 2.47 Å [GaS₆ octahedron, angles 86 to 94°]", "Cr": "6 S at 2.44 Å [CrS₆ octahedron, angles 85 to 94°]", "S1": "2 Cr at 2.44 Å, 1 Ga at 2.47 Å and 3 Na (1 at 2.81 and 2 at 2.84 Å)", "S2": "2 Cr at 2.44 Å, 1 Ga at 2.47 Å and 3 Na (1 at 2.82 and 2 at 2.84 Å)"}, "shortest_distances_of_other_pairs_Å": {"Na–Na": 3.57, "Cr–Cr": 3.58, "Ga–Cr": 3.58, "Na–Ga": 3.85, "Na–Cr": 3.85}, "lowest_mixture_of_other_formulas": [{"formula": "NaCrS2", "space_group": "R-3m", "share_of_atoms": 0.667, "formation_energy_eV_per_atom": -1.269, "structure_is_from": "the Materials Project"}, {"formula": "NaGaS2", "space_group": "I-42d", "share_of_atoms": 0.333, "formation_energy_eV_per_atom": -1.134, "structure_is_by_analogy": true}], "energy_above_that_mixture_meV_per_atom": 39}, "notes_on_the_results": {"notes": ["Through its 6 S, each Na shares edges with 6 Na, 2 Ga and 4 Cr, and corners with 2 Ga and 4 Cr. Through its 6 S, Ga shares edges with 6 Na and 6 Cr, and corners with 6 Na. Through its 6 S, Cr shares edges with 6 Na, 3 Ga and 3 Cr, and corners with 6 Na.", "The formation energy is relative to bcc Na, α-Ga, antiferromagnetic bcc Cr and orthorhombic S₈.", "Without a U, the gap in r²SCAN of a compound with moments on an open d shell can be several times too narrow."]}, "run_times": {"relaxation_and_ground_state": ["The learned potential PET-OMat, first guess at the structure, which DFT may not use (12 atoms): 7 s on 4 vCPUs (Intel Xeon).", "r²SCAN single point, 14 runs: from 4 s (12 atoms, 30 k-points, light settings) to 22 s (12 atoms, 32 k-points, spin-polarised, light settings) on 4 vCPUs, summing to 3.1 min.", "r²SCAN single point, 7 runs (spin-polarised): from 5 s (24 atoms, 18 k-points, light settings) to 27 s (24 atoms, 96 k-points) on 16 vCPUs (Intel Xeon), summing to 87 s.", "r²SCAN relaxation, 2 runs (spin-polarised): 5 s (12 atoms, 45 k-points, 6 steps) and 15 s (24 atoms, 24 k-points, 4 steps) on 16 vCPUs.", "r²SCAN single point with band energies, 2 runs (24 atoms, 96 k-points, spin-polarised): 29 s (bands at 45 k-points) and 81 s (bands at 107 k-points) on 16 vCPUs.", "Together these used 71 vCPU-minutes."]}}